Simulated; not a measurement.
{"formula": "Ca2CoC", "space_group": "I-42d", "property": "altermagnetism and spin splitting", "method": {"name": "r²SCAN", "program": "dft", "known_error": "Its classing of a given order agreed with a second analysis for all 137 antiferromagnets in our tests, so it is as sure as the calculated order and structure."}, "notes": ["The remaining notes are on the crystal's structure and ground state.", "r²SCAN puts the magnetic metals Cr, Fe and Co too low in energy beside many of their compounds, so one that has been made can seem unstable, most of all where that element is among its competing phases.", "r²SCAN can give a metal moments that are too large, or that the real one lacks, and can choose the wrong order."], "caution": "The crystal's structure or ground state is in some doubt; see the notes after the results.", "values": {"is_altermagnet": false, "largest_spin_moment_within_a_sphere_μB": 1.07}, "structure": {"cell": {"a": 9.94, "c": 3.616}, "sites": [["Ca", "8d", 0.4521, 0.25, 0.125], ["Co", "4a", 0, 0, 0], ["C", "4b", 0, 0, 0.5]], "relaxed_in": "r²SCAN", "starting_structure": "a calculated one from the Alexandria database"}, "ground_state": {"method": "r²SCAN", "program": "dft", "energy_above_hull_meV_per_atom": 84, "magnetic_order": "antiferromagnetic"}, "notes_on_the_results": {"notes": ["In the calculated order, spins are opposed in all of the Co–Co pairs at 3.62 Å and in 1/4 at 5.05 Å. The real crystal's pattern can be another.", "It isn't an altermagnet, since a translation takes one spin's atoms to the other's, which makes the two spins' bands the same at every k-point. None of the orders that were searched is one.", "The remaining notes are on the crystal's structure and ground state.", "In its magnetic order, a distortion strains the crystal by up to 0.8% and shifts atoms by up to 0.04 Å, which is averaged out in the structure that is given."]}}